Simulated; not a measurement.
{"material": "amorphous Bi₆₉La₂₂Ti₉ oxide", "family": "optical oxide films and glasses", "design": {"base": "Bi", "second": "Ti", "second_percent": 9, "third": "La", "third_percent": 22, "fourth": null, "fourth_percent": 0}, "nominal_atomic_percent": {"Bi": 27.11, "La": 8.64, "O": 60.71, "Ti": 3.54}, "method": "One cell of this glass, which learned potentials quenched from the melt and DFT then relaxed. One cell's values scatter about the glass's. Springs kept the hot anions from pairing. So fast a quench leaves more disorder than a real glass has, and the composition may really crystallise or unmix. VASP then calculated the cells in r²SCAN+rVV10 at one k-point, without spin. A cell counts as relaxed if no force is over 0.15 eV/Å. A learned potential proposes how the ions follow a strain or a field, and directions in which it slides are pinned. That can leave one cell's modulus a fifth too high. The moduli are Voigt's averages, an upper bound. Neighbours are counted within 1.32 times the cation's usual distance to its three nearest anions, and their means are over the cations. The mean bond length averages each kind of bond's median. The formation energy is from the elements' crystals and molecules, whose runs had their own cutoff and k-meshes, with no correction. ε∞ and the Born charges are plain r²SCAN's. ε∞ and the Born charges are from our DFT code, by perturbation theory on a 3×3×3 mesh, and the ions' part of κ from its r²SCAN+rVV10 forces at one k-point. For the charges and the ions' part, our DFT code first relaxed each cell's atoms and volume again, in r²SCAN+rVV10. ε∞, the other values and any relaxed structure shown are of the cells as VASP had relaxed them. The spectrum is VASP's r²SCAN+U, with a U of 3 eV on La's 4f shell, in Dudarev's form. It is of independent electrons on a 2×2×2 mesh, with the empty bands raised by HSE06's shift from r²SCAN+U's levels. Tauc's line is fitted where α is 30,000 to 200,000 per cm, and no gap is given where it ends well below the cells' lowest transitions. The index is at 633 nm, from our DFT code's ε∞, with that spectrum's dispersion.", "check_against_measurements": {"summary": "Against measurements on dense films and bulk glasses of oxides and oxynitrides, this method's mean error, and its root-mean-square error in a change, were: density 1% low and 5% (45 cases); Young's modulus 18% low and 21% (29 cases); index 1% high and 3% (34 cases); dielectric constant κ 3% low and 37% (76 cases); Tauc gap 13% low and 23% (31 cases, and 1 with no value). Over amorphous materials of all sorts, they were 1% high and 2% for 50 bond lengths, and 1% high and 13% for 53 coordination numbers. No formation energy or thermal conductivity was compared. Those cases had ε∞, the Born charges and the forces from VASP, so the index and κ with our DFT code's haven't been compared with measurements. Those cases had no U on La, so the Tauc gap and the index with it haven't been compared with measurements.", "properties": {"density": {"bar": "met", "least_change_taken_as_resolved": "12%"}, "Young's modulus": {"bar": "missed, with an error in a change of 21% (23% among films), against a bar of 11% and 64% for predicting no change", "least_change_taken_as_resolved": "26%"}, "refractive index": {"bar": "missed, with an error in a change of 4.1% among films, against a bar of 3.5% and 19% for predicting no change", "least_change_taken_as_resolved": "7%"}, "dielectric constant κ": {"bar": "missed, with an error in a change of 37% (45% among films), against a bar of 15% and 90% for predicting no change", "least_change_taken_as_resolved": "57%"}, "Tauc gap": {"bar": "missed, with an error in a change of 23%, against a bar of 9% and 39% for predicting no change", "least_change_taken_as_resolved": "26%"}, "mean bond length": {"bar": "missed, with an error in a change of 2.7% among films, against a bar of 2% and 22% for predicting no change", "least_change_taken_as_resolved": "4%"}, "mean coordination number": {"bar": "missed, with an error in a change of 13% (15% among films), against a bar of 10% and 69% for predicting no change", "least_change_taken_as_resolved": "17%"}}}, "atoms_in_the_cell": {"Bi": 26, "La": 8, "O": 59, "Ti": 4}, "density_g_per_cm3": 7.711, "youngs_modulus_gpa": 51.235, "mean_coordination": 5.395, "mean_bond_length_angstrom": 2.298, "formation_energy_ev_per_atom": -2.065, "static_dielectric_constant": 25.821, "refractive_index": 2.33, "tauc_gap_ev": 3.292, "bulk_modulus_gpa": 45.733, "shear_modulus_gpa": 19.506, "electronic_dielectric_constant": 5.067, "hse06_gap_between_levels_at_gamma_ev": 3.426, "failures": [], "structure_from_the_learned_potential": {"cubic_cell_side_angstrom": 12.077, "positions_angstrom": {"Bi": [[11.583, 11.902, 10.416], [2.576, 0.21, 1.191], [9.475, 2.295, 7.202], [2.604, 6.469, 10.571], [6.293, 11.495, 1.077], [3.379, 2.403, 3.792], [7.369, 11.73, 8.981], [3.271, 3.544, 12.021], [1.719, 9.887, 8.615], [8.287, 0.076, 4.444], [0.7, 0.675, 6.866], [4.639, 5.912, 2.389], [10.232, 6.005, 5.536], [5.176, 3.762, 7.385], [11.826, 2.342, 4.036], [3.998, 6.871, 5.691], [5.877, 8.928, 7.658], [4.016, 10.589, 3.909], [11.751, 2.589, 0.667], [6.894, 6.244, 11.56], [0.904, 8.441, 4.508], [1.387, 4.516, 6.21], [8.762, 5.463, 2.263], [3.61, 0.469, 9.739], [6.959, 8.628, 4.39], [8.096, 5.587, 8.302]], "La": [[8.382, 9.35, 11.238], [0.973, 9.188, 0.354], [10.026, 8.689, 2.487], [0.287, 3.462, 9.307], [8.645, 3.045, 10.791], [9.847, 9.873, 6.687], [0.778, 5.666, 2.329], [10.835, 6.497, 11.271]], "O": [[9.208, 7.054, 4.006], [0.318, 8.189, 2.467], [4.252, 10.602, 9.484], [11.28, 1.544, 8.142], [7.157, 4.272, 6.942], [8.929, 10.289, 9.03], [3.877, 12.019, 5.499], [2.187, 10.45, 1.941], [3.856, 5.564, 12.068], [11.222, 3.742, 2.644], [1.615, 1.536, 2.834], [6.084, 8.665, 10.051], [2.842, 6.534, 3.111], [8.616, 6.976, 10.551], [3.374, 8.571, 11.405], [5.023, 1.052, 8.24], [6.011, 10.504, 3.275], [10.875, 3.913, 11.327], [8.483, 1.465, 8.952], [5.407, 2.352, 5.813], [5.519, 6.425, 4.309], [12.067, 10.759, 7.675], [1.644, 2.721, 7.304], [4.136, 0.467, 2.62], [1.417, 3.892, 0.796], [10.157, 0.594, 2.964], [10.589, 6.161, 1.528], [1.384, 7.762, 7.119], [5.245, 6.929, 7.456], [8.665, 10.118, 4.406], [9.608, 4.053, 8.734], [6.983, 4.722, 9.862], [3.79, 4.699, 6.038], [9.651, 0.217, 6.059], [0.136, 8.505, 9.54], [1.08, 6.762, 12.0], [11.56, 11.484, 0.518], [1.54, 3.739, 4.266], [10.604, 8.666, 0.076], [7.965, 4.608, 0.359], [2.178, 0.058, 8.233], [0.086, 5.785, 9.094], [7.285, 11.642, 11.072], [6.785, 11.864, 6.17], [7.651, 8.589, 6.516], [7.983, 7.23, 1.413], [0.056, 6.418, 4.681], [4.401, 11.414, 12.01], [11.32, 3.739, 5.831], [4.0, 3.821, 2.288], [2.367, 4.23, 10.197], [5.029, 9.072, 5.477], [8.806, 10.669, 1.311], [10.545, 7.481, 7.139], [6.151, 9.522, 0.411], [9.533, 1.387, 0.18], [0.554, 1.608, 10.793], [11.178, 9.31, 4.774], [1.346, 10.854, 10.555]], "Ti": [[9.964, 12.076, 1.28], [4.813, 9.598, 11.067], [0.02, 7.337, 8.162], [5.251, 0.668, 6.434]]}}, "structure_relaxed_by_dft": {"cubic_cell_side_angstrom": 11.826, "positions_angstrom": {"Bi": [[11.325, 11.693, 9.477], [2.072, 0.239, 1.535], [9.221, 2.225, 7.043], [2.404, 6.314, 10.255], [5.973, 11.595, 1.061], [3.539, 2.863, 3.804], [7.217, 11.556, 8.655], [3.507, 3.54, 11.784], [2.062, 9.656, 8.3], [7.472, 0.082, 4.567], [1.118, 0.681, 6.363], [4.564, 6.279, 2.199], [10.056, 5.928, 5.493], [5.027, 3.273, 7.272], [11.265, 2.207, 3.889], [4.16, 6.537, 5.589], [5.969, 8.546, 7.534], [3.968, 10.275, 3.627], [11.683, 2.397, 0.475], [6.604, 6.151, 11.128], [1.08, 8.345, 4.305], [1.507, 4.641, 5.977], [8.416, 5.491, 2.229], [3.365, 0.498, 9.793], [6.95, 8.394, 4.224], [7.775, 5.317, 8.027]], "La": [[8.106, 9.244, 11.09], [0.874, 9.05, 0.196], [9.94, 8.667, 2.44], [0.234, 3.454, 8.875], [8.487, 2.923, 10.626], [9.665, 9.732, 6.486], [0.76, 5.515, 2.228], [10.346, 6.244, 11.1]], "O": [[8.811, 7.148, 3.887], [0.392, 8.0, 2.323], [4.27, 10.42, 9.275], [11.239, 1.349, 7.782], [7.124, 3.438, 6.903], [8.711, 9.99, 8.83], [3.215, 11.387, 5.296], [2.144, 10.1, 2.161], [3.751, 5.622, 11.818], [10.939, 3.587, 2.374], [1.129, 1.096, 3.278], [5.894, 8.332, 10.195], [2.801, 6.506, 3.288], [8.264, 6.799, 9.942], [3.139, 8.491, 11.168], [5.01, 1.188, 8.184], [6.076, 10.725, 3.266], [10.812, 3.832, 11.059], [8.616, 1.338, 8.883], [4.839, 1.814, 5.62], [5.68, 6.311, 4.122], [0.227, 10.65, 7.529], [1.828, 2.693, 6.954], [3.961, 0.388, 2.564], [1.752, 3.555, 1.048], [9.761, 0.865, 3.024], [10.31, 6.164, 1.667], [1.429, 7.551, 6.97], [5.544, 6.416, 7.348], [8.492, 10.078, 4.382], [9.432, 3.93, 8.665], [6.644, 4.434, 9.582], [4.037, 4.255, 5.401], [8.705, 0.126, 6.434], [0.4, 8.517, 9.385], [0.932, 6.556, 11.751], [11.407, 11.039, 1.089], [1.481, 3.771, 4.069], [10.317, 8.495, 11.789], [8.133, 4.739, 0.177], [2.702, 0.04, 7.666], [0.168, 5.804, 9.067], [6.998, 11.432, 10.795], [5.985, 11.163, 6.125], [7.665, 8.247, 6.29], [7.691, 7.219, 1.184], [0.11, 6.342, 4.581], [4.093, 11.369, 11.704], [11.264, 4.236, 6.384], [4.415, 4.133, 2.205], [2.347, 4.099, 10.026], [4.931, 8.64, 5.629], [8.592, 10.519, 1.338], [10.33, 7.358, 7.062], [5.744, 9.551, 0.687], [9.585, 1.262, 0.07], [0.571, 1.571, 10.283], [11.07, 9.234, 4.632], [1.554, 10.898, 10.048]], "Ti": [[9.818, 0.015, 1.39], [4.624, 9.473, 10.948], [0.071, 7.304, 8.072], [4.493, 0.269, 6.509]]}}, "run_times": ["r²SCAN response to a field in our DFT code, 8 runs (97 to 99 atoms): 44 to 62 s each on one H100.", "r²SCAN+rVV10 relaxation in our DFT code, 4 runs (97 to 99 atoms): 128 to 245 s each on 8 vCPUs (AMD EPYC, Intel Xeon).", "r²SCAN+rVV10 force constants in our DFT code, along moves proposed by the learned potential PET-MAD-S 1.6, 4 runs (97 to 99 atoms): 176 to 623 s each on 8 vCPUs (AMD EPYC, Intel Xeon)."]}